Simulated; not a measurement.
{"formula": "RhIrCu", "space_group": "P6_3mc", "property": "Bader charges", "method": {"name": "r²SCAN, with Bader's analysis of the density", "program": "our DFT code", "known_error": "In our tests on over 100 crystals, our DFT code's and VASP's mean charges of an element differed by 0.01 e in the median, and by about 0.3 e at most, in perchlorates, where our DFT code's match a calculation with all the electrons."}, "notes": ["A Bader charge is not an oxidation state: in a salt it's usually smaller, and in an alloy it also counts how the atoms share the space.", "Our own script averages the atoms' charges, and gives any maximum of the density on a bond between two like atoms of a non-metal or metalloid to those atoms.", "Electrons between the atoms, as in an electride, count as an atom's unless the density has a maximum there.", "The values leave out spin–orbit coupling."], "values": {"mean_charges_e": {"Rh": -0.04, "Ir": -0.18, "Cu": 0.22}, "mean_basin_volumes_Å3": {"Rh": 13.9, "Ir": 15.1, "Cu": 11.0}}, "structure": {"cell": {"a": 2.679, "c": 12.877}, "sites": [["Rh", "2b", "1/3", "2/3", 0], ["Ir", "2a", 0, 0, 0.1694], ["Cu", "2b", "1/3", "2/3", 0.3357]], "relaxed_in": "r²SCAN", "starting_structure": "a calculated one from the Alexandria database"}, "ground_state": {"method": "r²SCAN", "program": "our DFT code", "energy_above_hull_meV_per_atom": 81, "magnetic_order": "none"}, "run_times": {"this_property": ["Our DFT code, r²SCAN single point with Bader charges (6 atoms, 1,296 k-points): 30 s on 4 vCPUs (Intel Xeon)."]}}